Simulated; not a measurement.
{"series": "Core levels after adsorption of SiMeCl3 on bare silicides and aluminides", "what_changes": "the compound", "about": "These values are gathered from the members' own records, and the series may have further members that aren't given here. A pair of members is compared in the methods that have both. The methods disagree on it if two put it in opposite orders, each by more than any stated margin, and it's otherwise too close to tell if one is within that margin. Signs are counted likewise. A percentage is null where the mean size is within the margin. Agreement between methods doesn't show that they're right.", "quantities": [{"quantity": "Si 2p3/2 binding energy from the Fermi level, in eV", "methods_and_checks": ["Plane-wave PAW DFT in VASP 6.6.1, as the difference of total energies with and without a core hole, corrected on a surface for the hole's periodic images. Each functional takes the same structure, which r²SCAN+rVV10 in our DFT code relaxed, mostly from a learned potential's proposal. Each element's binding energies are tied to one measured line, so the functionals' agreement on their size shows little, and it's their changes between members that test them. The runs have a frozen core, and on our test molecules r²SCAN's 2p shifts of Al, Si, P and S were on average 6 to 7% larger than all-electron PySCF's, by up to 0.6 eV, and some metals' were off by as large a share or more. A small shift whose initial- and final-state parts nearly cancel can be off by a larger one. A member with unlike atoms of an element gives the sort that its note names. Unless the quantity names an element, that atom can be of another element from one member to the next, as the one that binds comes first. Outside metals each face has its own zero, its vacuum level, so a change of binding energy between faces includes that of their potentials, and spectra wouldn't show it as it stands. Members can differ in their site and coverage, and their own records have the known errors."], "members": [{"member": "bare NiSi(010), in the setting Pnma, whose b is the shortest axis", "note": "2p3/2 of Si in SiMeCl3, bonded to C and 3 Cl, and to Si of the surface; its sort is unchecked against measurements", "r²SCAN": 101.39, "RPBE": 101.32, "PBEsol": 101.35}, {"member": "bare RuAl(110)", "note": "2p3/2 of Si in SiMeCl3, bonded to C and 3 Cl; its sort is unchecked against measurements", "r²SCAN": 102.98, "RPBE": 102.75, "PBEsol": 102.72}], "agreement": {"margin": 0.1, "all methods": {"on_each_member's_sign": {"agree": 2, "disagree": 0}, "on_each_pair's_order": {"agree": 1, "disagree": 0}}, "RPBE against r²SCAN": {"on_each_member's_sign": {"agree": 2, "disagree": 0}, "on_each_pair's_order": {"agree": 1, "disagree": 0}, "mean_difference": -0.15, "mean_absolute_difference_as_percent_of_the_mean_size": 0.1, "mean_absolute_difference_in_changes_between_members_as_percent_of_their_mean_size": 10.1}, "PBEsol against r²SCAN": {"on_each_member's_sign": {"agree": 2, "disagree": 0}, "on_each_pair's_order": {"agree": 1, "disagree": 0}, "mean_difference": -0.15, "mean_absolute_difference_as_percent_of_the_mean_size": 0.1, "mean_absolute_difference_in_changes_between_members_as_percent_of_their_mean_size": 13.8}}}, {"quantity": "shift from free SiMeCl3's Si bonded to C and 3 Cl, in eV", "methods_and_checks": ["Plane-wave PAW DFT in VASP 6.6.1, as the difference of total energies with and without a core hole, corrected on a surface for the hole's periodic images. Each functional takes the same structure, which r²SCAN+rVV10 in our DFT code relaxed, mostly from a learned potential's proposal. Each element's binding energies are tied to one measured line, so the functionals' agreement on their size shows little, and it's their changes between members that test them. The runs have a frozen core, and on our test molecules r²SCAN's 2p shifts of Al, Si, P and S were on average 6 to 7% larger than all-electron PySCF's, by up to 0.6 eV, and some metals' were off by as large a share or more. A small shift whose initial- and final-state parts nearly cancel can be off by a larger one. A member with unlike atoms of an element gives the sort that its note names. Unless the quantity names an element, that atom can be of another element from one member to the next, as the one that binds comes first. Outside metals each face has its own zero, its vacuum level, so a change of binding energy between faces includes that of their potentials, and spectra wouldn't show it as it stands. Members can differ in their site and coverage, and their own records have the known errors."], "members": [{"member": "bare NiSi(010), in the setting Pnma, whose b is the shortest axis", "note": "2p3/2 of Si in SiMeCl3, bonded to C and 3 Cl, and to Si of the surface; counted from free SiMeCl3's Si bonded to C and 3 Cl; its sort is unchecked against measurements", "r²SCAN": -3.04, "RPBE": -3.07, "PBEsol": -2.93}, {"member": "bare RuAl(110)", "note": "2p3/2 of Si in SiMeCl3, bonded to C and 3 Cl; counted from free SiMeCl3's Si bonded to C and 3 Cl; its sort is unchecked against measurements", "r²SCAN": -1.43, "RPBE": -1.59, "PBEsol": -1.49}], "agreement": {"margin": 0.1, "all methods": {"on_each_member's_sign": {"agree": 2, "disagree": 0}, "on_each_pair's_order": {"agree": 1, "disagree": 0}}, "RPBE against r²SCAN": {"on_each_member's_sign": {"agree": 2, "disagree": 0}, "on_each_pair's_order": {"agree": 1, "disagree": 0}, "mean_difference": -0.095, "mean_absolute_difference_as_percent_of_the_mean_size": 4.3, "mean_absolute_difference_in_changes_between_members_as_percent_of_their_mean_size": 8.1}, "PBEsol against r²SCAN": {"on_each_member's_sign": {"agree": 2, "disagree": 0}, "on_each_pair's_order": {"agree": 1, "disagree": 0}, "mean_difference": 0.025, "mean_absolute_difference_as_percent_of_the_mean_size": 3.8, "mean_absolute_difference_in_changes_between_members_as_percent_of_their_mean_size": 10.6}}}, {"quantity": "Cl 2p3/2 binding energy from the Fermi level, in eV", "methods_and_checks": ["Plane-wave PAW DFT in VASP 6.6.1, as the difference of total energies with and without a core hole, corrected on a surface for the hole's periodic images. Each functional takes the same structure, which r²SCAN+rVV10 in our DFT code relaxed, mostly from a learned potential's proposal. Each element's binding energies are tied to one measured line, so the functionals' agreement on their size shows little, and it's their changes between members that test them. The runs have a frozen core, and on our test molecules r²SCAN's 2p shifts of Al, Si, P and S were on average 6 to 7% larger than all-electron PySCF's, by up to 0.6 eV, and some metals' were off by as large a share or more. A small shift whose initial- and final-state parts nearly cancel can be off by a larger one. A member with unlike atoms of an element gives the sort that its note names. Unless the quantity names an element, that atom can be of another element from one member to the next, as the one that binds comes first. Outside metals each face has its own zero, its vacuum level, so a change of binding energy between faces includes that of their potentials, and spectra wouldn't show it as it stands. Members can differ in their site and coverage, and their own records have the known errors."], "members": [{"member": "bare NiSi(010), in the setting Pnma, whose b is the shortest axis", "note": "2p3/2 of Cl in SiMeCl3, bonded to Si, and to Si of the surface; its sort is unchecked against measurements", "r²SCAN": 199.75, "RPBE": 199.69, "PBEsol": 199.71}, {"member": "bare RuAl(110)", "note": "2p3/2 of Cl in SiMeCl3, bonded to Si, and to Ru of the surface; its sort is unchecked against measurements", "r²SCAN": 200.53, "RPBE": 200.46, "PBEsol": 200.43}], "agreement": {"margin": 0.1, "all methods": {"on_each_member's_sign": {"agree": 2, "disagree": 0}, "on_each_pair's_order": {"agree": 1, "disagree": 0}}, "RPBE against r²SCAN": {"on_each_member's_sign": {"agree": 2, "disagree": 0}, "on_each_pair's_order": {"agree": 1, "disagree": 0}, "mean_difference": -0.065, "mean_absolute_difference_as_percent_of_the_mean_size": 0.0, "mean_absolute_difference_in_changes_between_members_as_percent_of_their_mean_size": 1.3}, "PBEsol against r²SCAN": {"on_each_member's_sign": {"agree": 2, "disagree": 0}, "on_each_pair's_order": {"agree": 1, "disagree": 0}, "mean_difference": -0.07, "mean_absolute_difference_as_percent_of_the_mean_size": 0.0, "mean_absolute_difference_in_changes_between_members_as_percent_of_their_mean_size": 7.7}}}, {"quantity": "shift from free SiMeCl3's Cl bonded to Si, in eV", "methods_and_checks": ["Plane-wave PAW DFT in VASP 6.6.1, as the difference of total energies with and without a core hole, corrected on a surface for the hole's periodic images. Each functional takes the same structure, which r²SCAN+rVV10 in our DFT code relaxed, mostly from a learned potential's proposal. Each element's binding energies are tied to one measured line, so the functionals' agreement on their size shows little, and it's their changes between members that test them. The runs have a frozen core, and on our test molecules r²SCAN's 2p shifts of Al, Si, P and S were on average 6 to 7% larger than all-electron PySCF's, by up to 0.6 eV, and some metals' were off by as large a share or more. A small shift whose initial- and final-state parts nearly cancel can be off by a larger one. A member with unlike atoms of an element gives the sort that its note names. Unless the quantity names an element, that atom can be of another element from one member to the next, as the one that binds comes first. Outside metals each face has its own zero, its vacuum level, so a change of binding energy between faces includes that of their potentials, and spectra wouldn't show it as it stands. Members can differ in their site and coverage, and their own records have the known errors."], "members": [{"member": "bare NiSi(010), in the setting Pnma, whose b is the shortest axis", "note": "2p3/2 of Cl in SiMeCl3, bonded to Si, and to Si of the surface; counted from free SiMeCl3's Cl bonded to Si; its sort is unchecked against measurements", "r²SCAN": -1.81, "RPBE": -1.95, "PBEsol": -1.82}, {"member": "bare RuAl(110)", "note": "2p3/2 of Cl in SiMeCl3, bonded to Si, and to Ru of the surface; counted from free SiMeCl3's Cl bonded to Si; its sort is unchecked against measurements", "r²SCAN": -1.0, "RPBE": -1.14, "PBEsol": -1.03}], "agreement": {"margin": 0.1, "all methods": {"on_each_member's_sign": {"agree": 2, "disagree": 0}, "on_each_pair's_order": {"agree": 1, "disagree": 0}}, "RPBE against r²SCAN": {"on_each_member's_sign": {"agree": 2, "disagree": 0}, "on_each_pair's_order": {"agree": 1, "disagree": 0}, "mean_difference": -0.14, "mean_absolute_difference_as_percent_of_the_mean_size": 10.0, "mean_absolute_difference_in_changes_between_members_as_percent_of_their_mean_size": 0.0}, "PBEsol against r²SCAN": {"on_each_member's_sign": {"agree": 2, "disagree": 0}, "on_each_pair's_order": {"agree": 1, "disagree": 0}, "mean_difference": -0.02, "mean_absolute_difference_as_percent_of_the_mean_size": 1.4, "mean_absolute_difference_in_changes_between_members_as_percent_of_their_mean_size": 2.5}}}, {"quantity": "C 1s binding energy from the Fermi level, in eV", "methods_and_checks": ["Plane-wave PAW DFT in VASP 6.6.1, as the difference of total energies with and without a core hole, corrected on a surface for the hole's periodic images. Each functional takes the same structure, which r²SCAN+rVV10 in our DFT code relaxed, mostly from a learned potential's proposal. Each element's binding energies are tied to one measured line, so the functionals' agreement on their size shows little, and it's their changes between members that test them. The runs have a frozen core, and on our test molecules r²SCAN's 2p shifts of Al, Si, P and S were on average 6 to 7% larger than all-electron PySCF's, by up to 0.6 eV, and some metals' were off by as large a share or more. A small shift whose initial- and final-state parts nearly cancel can be off by a larger one. A member with unlike atoms of an element gives the sort that its note names. Unless the quantity names an element, that atom can be of another element from one member to the next, as the one that binds comes first. Outside metals each face has its own zero, its vacuum level, so a change of binding energy between faces includes that of their potentials, and spectra wouldn't show it as it stands. Members can differ in their site and coverage, and their own records have the known errors."], "members": [{"member": "bare NiSi(010), in the setting Pnma, whose b is the shortest axis", "note": "1s of C in SiMeCl3, bonded to 3 H and Si; its sort is unchecked against measurements", "r²SCAN": 284.39, "RPBE": 284.42, "PBEsol": 284.41}, {"member": "bare RuAl(110)", "note": "1s of C in SiMeCl3, bonded to 3 H and Si; its sort is unchecked against measurements", "r²SCAN": 285.03, "RPBE": 285.01, "PBEsol": 284.95}], "agreement": {"margin": 0.1, "all methods": {"on_each_member's_sign": {"agree": 2, "disagree": 0}, "on_each_pair's_order": {"agree": 1, "disagree": 0}}, "RPBE against r²SCAN": {"on_each_member's_sign": {"agree": 2, "disagree": 0}, "on_each_pair's_order": {"agree": 1, "disagree": 0}, "mean_difference": 0.005, "mean_absolute_difference_as_percent_of_the_mean_size": 0.0, "mean_absolute_difference_in_changes_between_members_as_percent_of_their_mean_size": 7.8}, "PBEsol against r²SCAN": {"on_each_member's_sign": {"agree": 2, "disagree": 0}, "on_each_pair's_order": {"agree": 1, "disagree": 0}, "mean_difference": -0.03, "mean_absolute_difference_as_percent_of_the_mean_size": 0.0, "mean_absolute_difference_in_changes_between_members_as_percent_of_their_mean_size": 15.6}}}, {"quantity": "shift from free SiMeCl3's C bonded to 3 H and Si, in eV", "methods_and_checks": ["Plane-wave PAW DFT in VASP 6.6.1, as the difference of total energies with and without a core hole, corrected on a surface for the hole's periodic images. Each functional takes the same structure, which r²SCAN+rVV10 in our DFT code relaxed, mostly from a learned potential's proposal. Each element's binding energies are tied to one measured line, so the functionals' agreement on their size shows little, and it's their changes between members that test them. The runs have a frozen core, and on our test molecules r²SCAN's 2p shifts of Al, Si, P and S were on average 6 to 7% larger than all-electron PySCF's, by up to 0.6 eV, and some metals' were off by as large a share or more. A small shift whose initial- and final-state parts nearly cancel can be off by a larger one. A member with unlike atoms of an element gives the sort that its note names. Unless the quantity names an element, that atom can be of another element from one member to the next, as the one that binds comes first. Outside metals each face has its own zero, its vacuum level, so a change of binding energy between faces includes that of their potentials, and spectra wouldn't show it as it stands. Members can differ in their site and coverage, and their own records have the known errors."], "members": [{"member": "bare NiSi(010), in the setting Pnma, whose b is the shortest axis", "note": "1s of C in SiMeCl3, bonded to 3 H and Si; counted from free SiMeCl3's C bonded to 3 H and Si; its sort is unchecked against measurements", "r²SCAN": -1.78, "RPBE": -1.87, "PBEsol": -1.79}, {"member": "bare RuAl(110)", "note": "1s of C in SiMeCl3, bonded to 3 H and Si; counted from free SiMeCl3's C bonded to 3 H and Si; its sort is unchecked against measurements", "r²SCAN": -1.12, "RPBE": -1.25, "PBEsol": -1.18}], "agreement": {"margin": 0.1, "all methods": {"on_each_member's_sign": {"agree": 2, "disagree": 0}, "on_each_pair's_order": {"agree": 1, "disagree": 0}}, "RPBE against r²SCAN": {"on_each_member's_sign": {"agree": 2, "disagree": 0}, "on_each_pair's_order": {"agree": 1, "disagree": 0}, "mean_difference": -0.11, "mean_absolute_difference_as_percent_of_the_mean_size": 7.6, "mean_absolute_difference_in_changes_between_members_as_percent_of_their_mean_size": 6.1}, "PBEsol against r²SCAN": {"on_each_member's_sign": {"agree": 2, "disagree": 0}, "on_each_pair's_order": {"agree": 1, "disagree": 0}, "mean_difference": -0.035, "mean_absolute_difference_as_percent_of_the_mean_size": 2.4, "mean_absolute_difference_in_changes_between_members_as_percent_of_their_mean_size": 7.6}}}, {"quantity": "shift from the substrate's own line, of a surface atom that the species has changed, in eV", "methods_and_checks": ["Plane-wave PAW DFT in VASP 6.6.1, as the difference of total energies with and without a core hole, corrected on a surface for the hole's periodic images. Each functional takes the same structure, which r²SCAN+rVV10 in our DFT code relaxed, mostly from a learned potential's proposal. Each element's binding energies are tied to one measured line, so the functionals' agreement on their size shows little, and it's their changes between members that test them. The runs have a frozen core, and on our test molecules r²SCAN's 2p shifts of Al, Si, P and S were on average 6 to 7% larger than all-electron PySCF's, by up to 0.6 eV, and some metals' were off by as large a share or more. A small shift whose initial- and final-state parts nearly cancel can be off by a larger one. A member with unlike atoms of an element gives the sort that its note names. Unless the quantity names an element, that atom can be of another element from one member to the next, as the one that binds comes first. Outside metals each face has its own zero, its vacuum level, so a change of binding energy between faces includes that of their potentials, and spectra wouldn't show it as it stands. Members can differ in their site and coverage, and their own records have the known errors."], "members": [{"member": "bare NiSi(010), in the setting Pnma, whose b is the shortest axis", "note": "2p3/2 of surface Ni bonded to 4 Si, and to Cl of the species; its sort is unchecked against measurements", "r²SCAN": -0.89, "RPBE": -0.86, "PBEsol": -0.84}, {"member": "bare RuAl(110)", "note": "3d5/2 of surface Ru bonded to 6 Al and 4 Ru, and to Cl of the species; its sort is unchecked against measurements", "r²SCAN": 0.0, "RPBE": -0.01, "PBEsol": 0.01}], "agreement": {"margin": 0.1, "all methods": {"on_each_member's_sign": {"agree": 1, "disagree": 0, "too_close_to_tell": 1}, "on_each_pair's_order": {"agree": 1, "disagree": 0}}, "RPBE against r²SCAN": {"on_each_member's_sign": {"agree": 1, "disagree": 0, "too_close_to_tell": 1}, "on_each_pair's_order": {"agree": 1, "disagree": 0}, "mean_difference": 0.01, "mean_absolute_difference_as_percent_of_the_mean_size": 4.5, "mean_absolute_difference_in_changes_between_members_as_percent_of_their_mean_size": 4.5}, "PBEsol against r²SCAN": {"on_each_member's_sign": {"agree": 1, "disagree": 0, "too_close_to_tell": 1}, "on_each_pair's_order": {"agree": 1, "disagree": 0}, "mean_difference": 0.03, "mean_absolute_difference_as_percent_of_the_mean_size": 6.7, "mean_absolute_difference_in_changes_between_members_as_percent_of_their_mean_size": 4.5}}}]}